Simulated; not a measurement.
{"formula": "Pd(NO3)2", "space_group": "P2_1/c", "property": "core-level shift in X-ray photoemission", "of": {"line": "O 1s", "reference": "IrO₂, in space group 136"}, "method": {"name": "r²SCAN without spin–orbit coupling, with a core electron taken out of one atom in a supercell of 72 atoms, and the valence electrons relaxed (ΔSCF). Our own script subtracts the reference crystal's result", "program": "VASP 6.6.1, with our DFT code and pydefect 0.10.1 for a charged supercell's images", "known_error": "In our tests on 16 lines of oxides with a gap, 11 shifts were 0.4 to 1.5 eV above the measured ones, by 1.1 on average, and the others, which were Ti's and those of the narrow-gap Bi₂O₂Se, were up to 0.8 below them."}, "notes": ["The hole leaves the supercell charged. The screening part includes a correction of +0.58 eV for its periodic images, with the electrons' permittivity of 3.3 to 4.5 that our DFT code gives in r²SCAN.", "Counted from the valence band's top, as the known error's measurements of such crystals are too, a shift tells as much of that top as of the atom's charge. Counted from the Fermi level, as most spectra are, the line would lie higher by up to that top's real distance from the conduction band. The top is r²SCAN's, whose error differs between kinds of state, so a small shift between two crystals with unlike tops may be the functional's.", "The sites of O are numbered as the structure lists them, and a value without a site is the mean over its atoms.", "A positive shift is a higher binding energy than the reference's. The initial-state part is from the level's depth in the ground state, and the screening part is positive where the hole is screened less well than in the reference. Satellites, vibrations and surfaces are left out.", "The level's depth is from the crystal's own cell, and the screening part from two runs of the supercell with the same settings, with the hole and without. There the hole's atom is a species of its own, and the others may have softer PAW files.", "The reference was calculated at its measured structure.", "The remaining notes are on the crystal's structure and ground state.", "In our tests on compounds of Rh, Ir, Pd, Pt or Au with oxygen or a halogen, the gap in r²SCAN+rVV10 was typically 30 to 50% narrower than HSE06's, which may itself be too wide."], "values": {"binding_energy_from_the_valence_band_top_eV": 531.71, "binding_energy_shift_eV": 1.71, "initial_state_part_eV": -0.3, "screening_part_eV": 2.02, "binding_energy_from_the_valence_band_top_by_site_eV": {"O1": 531.82, "O2": 531.8, "O3": 531.51}, "binding_energy_shift_by_site_eV": {"O1": 1.82, "O2": 1.8, "O3": 1.51}, "initial_state_part_by_site_eV": {"O1": -0.09, "O2": -0.13, "O3": -0.69}, "screening_part_by_site_eV": {"O1": 1.91, "O2": 1.93, "O3": 2.2}, "counted_from": "the valence band's top", "reference_counted_from": "the Fermi level"}, "structure": {"cell": {"a": 4.61, "b": 5.93, "c": 8.138, "beta": 108.53}, "sites": [["Pd", "2a", 0, 0, 0], ["N", "4e", 0.2939, 0.1848, 0.328], ["O", "4e", 0.031, 0.1935, 0.2099], ["O", "4e", 0.3315, 0.1919, 0.9614], ["O", "4e", 0.5015, 0.0684, 0.3171]], "relaxed_in": "r²SCAN+rVV10", "starting_structure": "a calculated one from the Materials Project"}, "ground_state": {"method": "r²SCAN+rVV10", "program": "our DFT code", "energy_above_hull_meV_per_atom": 0, "magnetic_order": "none"}, "run_times": {"this_property": ["Our DFT code, r²SCAN DFPT permittivity and Born charges with their ground state (18 atoms, 90 k-points, further k-points of its own for the field's response): 12 s on 16 vCPUs (AMD EPYC).", "pydefect, image-charge correction: 1 s on 4 vCPUs (Intel Xeon).", "Its runs, timed or not, include those on its reference."]}}